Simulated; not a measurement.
{"title": "A matched pair for the selective deposition of Ru: Ru(EtCp)(NC₄H₄), with no inhibitor, on oxidised Co and on SiO₂", "precursor": "Ru(EtCp)(NC₄H₄) [(ethylcyclopentadienyl)(pyrrolyl)ruthenium]", "co-reactant": "H₂ [hydrogen]", "series": ["Selective deposition: Ru(EtCp)(NC₄H₄) [(ethylcyclopentadienyl)(pyrrolyl)ruthenium], with no inhibitor, on two surfaces. The first is each member in turn, and the second is amorphous SiO₂ with 4.1 OH per nm²", "Selective deposition: each precursor, with no inhibitor, on two surfaces. The first is wurtzite CoO(0001) with 5.7 bridging OH per nm² (a model of cobalt's native oxide), and the second is amorphous SiO₂ with 4.1 OH per nm²"], "method": "Plane-wave PAW DFT, on periodic slabs. Learned potentials quenched any glass and proposed the poses and paths, and r²SCAN+rVV10 refined the lowest, so it gives the structures, bond lengths and charges. The other functionals' energies are single points on those structures, with hybrids only where the slab has a gap. A lower pose or path may exist, and only a few sorts of first reaction were searched.", "known_errors": "Such calculations failed our test of whether they predict a measured selectivity. A kinetic rule, which we fixed beforehand, turned their energies into a call of growth on one surface, on the other, or with no selectivity. It was right for 22 of 50 published cases (44%), where always saying “no selectivity” is right for 25. Of the 25 selective cases it got 6 and had 3 backwards, and it called 9 of the other 25 selective. Where all the functionals agreed it was right for 19 of 38. On 24 further cases it got 11, as does that same guess. This tests the slabs, the energies and that rule together, and says nothing of any one energy's accuracy. The simpler comparisons of rates that are given here weren't tested themselves, and neither they nor the methods' agreement should be read as a forecast of whether or where a film grows. Each surface is one small, ideal patch, which is taken to stay as it is. A rate is that of the most reactive site that was found, however scarce, so a face with few such sites can seem as reactive as one with many. Steps, grain boundaries, dirt, later reactions, the precursor's decomposition in the gas and the growth of nuclei are left out, so a ratio of first steps' rates isn't a film's selectivity. This method's transition states missed our check against measurements: r²SCAN+rVV10 put 18 of 19, mostly of small molecules on silicon and metals, lower against the gas than experiments do, and was off by 0.38 eV on average (76% of their mean size, or 3.7 decades in a rate at 250 °C), and rev-vdW-DF2 by 0.30 eV (59%). A second check judged r²SCAN+rVV10's mean errors by pass marks that we fixed beforehand. Its measurements are mostly of small molecules, and its desorptions mostly of weakly bound ones, near 200 K. The 55 free-energy barriers to desorption from metals were 22% off, mostly too high, which passes, but is no better than guessing one value for all (rev-vdW-DF2 was 30% off, mostly too low, and misses). Without Au and Ag r²SCAN+rVV10's error is 32%, which would miss. The 31 on bare oxides and graphite were 18% off, which passes (rev-vdW-DF2 was 29% off, and misses). The 20 prefactors of desorption were 1.5 decades off, mostly too high, which only just passes, but is no better than guessing one value for all. The 16 free-energy barriers to a first reaction on metals were 26% off, mostly too low, which misses (rev-vdW-DF2 was 26% off, mostly too low, and misses). The 14 free-energy barriers to a layer's decomposition on metals were 51% off, mostly too high, which misses, and is no better than guessing one value for all (rev-vdW-DF2 was 50% off, and misses). The worst was four times too high, in a perfect layer that left its fragments no free site, and 3 more layers gave no value. The 10 chances that a precursor reacts at a collision were 4.2 decades off, too high in 8, which misses, and is no better than guessing one value for all (rev-vdW-DF2 was 4.0 decades off, too high in 8, and misses). About half of those references are our estimates from the dose that saturates a face, whereas the calculation is for its best site. The 12 chances that H₂ or CH₄ reacts at a collision with a metal were 1.6 decades off, too high in 12, which passes (rev-vdW-DF2 was 1.0 decades off, too high in 10, and passes). The 43 full layers' densities were 27% off, which misses. On metals the outcome was right for 42 of 43 molecules that react on heating, and 18 of 27 that leave whole, which misses. Another 5 of its slowest cases hadn't ended. No rate was checked for a precursor of Mo, Ru or Hf, on a native oxide, or for any precursor on a layer. On the cobalt oxide, rev-vdW-DF2 and optB88-vdW nearly close the slab's gap (to 0.1 and 0.2 eV, against 0.9 in r²SCAN+rVV10 and 2.6 in HSE06-D3(BJ)), so their values there deserve less trust. For two layers' loss by heat they put the products 0.4 to 1.1 eV (18 to 36%) below r²SCAN+rVV10's, where HSE06-D3(BJ) put them 0.3 eV above. The SiO₂ slab isn't in its lowest form. The values here count from the slab as it was prepared, unless they say otherwise.", "definitions": "Energies are electronic ones, in eV, with no zero-point term. A binding energy, a top and a reaction energy count from the surface and the molecule apart, and are negative where they lie lower. A reaction's top is its highest saddle, or what stands in for one, and its products may lie higher still. Its barrier is that top above the whole molecule's bound state, as it's given. No barrier was searched between that state and the gas or a path's start, so the desorption barrier is taken as the binding's size. A reaction's values are those of the site where its path was followed, and its product may lie lower at another. A table of the fastest reaction's rates takes each method's own fastest at each temperature. A star marks what is bound to the surface, and ·H a molecule or ligand that has taken up a hydrogen.", "rates": {"about": "Rates are by transition-state theory, from each named method's energies on r²SCAN+rVV10's structures, with a value for each temperature. The spread is the range of the methods' logarithms. rev-vdW-DF2 and optB88-vdW are close kin, so their agreement shows little. Gases are ideal, with their translation, rigid rotation, symmetry number and spin. Calculated vibrations are r²SCAN+rVV10's harmonic ones, of the whole molecule and of the surface's light atoms that it engages. A small imaginary one counts as real, and any under 50 cm⁻¹ is raised to that. Estimated vibrations come from a rule of ours, which turns a gas's rigid motions into soft vibrations and is fitted to calculated ones, so their prefactors are only typical ones. On 919 calculated states, most of them outside that fit, it misses the free energy's thermal part by 12% on average (about 13-fold in a rate at 280 °C), and by far more with bulky ligands, so it's shifted to match a like calculated state where there is one. Where H₂ meets a precursor's fragment, the estimate for a top or an added product is instead the median of the like calculated ones, which misses those by 7% on average. Every site is taken to cover 0.2 nm², to match the calculated one, to ignore its neighbours and to trap each molecule that strikes it while it's empty. Desorption follows from that by detailed balance. “At once” marks a constant over kT/h, about 10¹³ s⁻¹, where this theory fails and no spread is given. A reaction's rate is how fast an unreacted site is converted for good, if that were its only reaction. A product can fall back until its by-product leaves, or until a further step uses it up, which is assumed to take a second. Only the time that a site spends unreacted is counted, unless a reaction's note says otherwise, so a rate can exceed that step's. The rate includes the wait for a molecule, so it can't exceed the collisions, and methods that all reach that limit may still differ on the barrier. Tunnelling, other conformers and a weakly bound molecule's free gliding are left out, so the spread isn't the whole error. These are single steps on an ideal face, and not rates of growth.", "celsius": [150, 250, 350], "pressures_Pa": {"precursor": 10, "co-reactant": 100}}, "surfaces": {"oxidised Co": {"is": "wurtzite CoO(0001) with 5.7 bridging OH per nm² (a model of cobalt's native oxide)", "note": "A real native oxide is disordered, has the metal beneath it, and is closer to Co(OH)₂ and rock-salt CoO, whose Co has six bonds. Wurtzite stands in for those because a rock-salt slab had several orbital states within about 0.1 eV, between which repeated runs differed. No Hubbard U is applied to Co.", "slab's_band_edges_from_the_vacuum_eV": {"r²SCAN+rVV10": {"highest_filled": -4.19, "lowest_empty": -3.25}, "HSE06-D3(BJ)": {"highest_filled": -5.26, "lowest_empty": -2.65}}}, "SiO₂": {"is": "amorphous SiO₂ with 4.1 OH per nm²", "note": "This is one patch of 1.5 nm² of one glass, whose sites differ from each other and from other patches'. It has strained small rings, and hollows about 5 Å deep.", "slab's_band_edges_from_the_vacuum_eV": {"r²SCAN+rVV10": {"highest_filled": -8.15, "lowest_empty": -1.93}, "HSE06-D3(BJ)": {"highest_filled": -9.09, "lowest_empty": -1.75}}}}, "precursor_on_the_clean_surfaces": {"oxidised Co": {"cell": "1.40 nm², 120 atoms before the gas, 1×1 k-points and 540 eV", "doubts": ["Some of these results are doubtful; see the notes after them."], "whole_molecule": {"held_by": "1 bond between its N and the face's Co", "shortest_distances_Å": {"its N to the face's Co": 2.04}, "bader_charge_of_the_bound_molecule_e": 0.04, "binding_energy_eV": {"r²SCAN+rVV10": -1.53, "rev-vdW-DF2": -1.23, "HSE06-D3(BJ)": -1.4}, "vibrations": "calculated", "desorption": {"log10_prefactor_per_second_at_250_C": 18.4, "log10_rate_constant_per_second": {"r²SCAN+rVV10": [1.3, 4.6, 6.8], "rev-vdW-DF2": [5.0, 7.6], "optB88-vdW": [1.8, 5.0, 7.1], "HSE06-D3(BJ)": [2.9, 5.9, 7.9]}}}, "fastest_reaction_by_r²SCAN+rVV10_at_250_C": {"equation": "Ru(EtCp)(NC₄H₄) → C₁₁H₁₂NRu* + H*, by C–H scission, and then H₂O leaves to the gas, taking the face's OH with it", "doubts": ["Some of these results are doubtful; see the notes after them."], "sort": "scission of one of its C–H bonds", "lengths_at_its_top_Å": {"C–H, parting": 1.44, "H–O, forming": 1.19, "C–Co, forming": 2.27}, "barrier_eV": {"r²SCAN+rVV10": 0.9, "rev-vdW-DF2": 0.74, "optB88-vdW": 0.8, "HSE06-D3(BJ)": 0.93, "spread": "0.19 eV (21%)"}, "top_eV": {"r²SCAN+rVV10": -0.63, "rev-vdW-DF2": -0.49, "optB88-vdW": -0.7, "HSE06-D3(BJ)": -0.47, "spread": "0.23 eV (37%)"}, "desorption_barrier_of_the_by_product_eV": {"r²SCAN+rVV10": 0.95, "rev-vdW-DF2": 0.86, "optB88-vdW": 0.89, "HSE06-D3(BJ)": 0.93, "spread": "0.09 eV (9%)"}, "vibrations": "calculated and estimated", "log10_prefactor_per_second_at_250_C": 13.7, "notes_on_the_results": {"doubts": ["Its by-product was taken away and the rest relaxed. A short scan of any bond that held it met nothing harder than the reaction itself, but no saddle was searched for, so the rate is an upper limit.", "Its reaction energy is that of a lower form of the product, to which no way was calculated."]}}, "log10_rate_of_the_fastest_reaction_per_site_per_second": {"r²SCAN+rVV10": [0.1, 2.6, 2.6], "rev-vdW-DF2": [3.0, 2.9, 2.7], "optB88-vdW": [2.8, 4.0, 3.9], "HSE06-D3(BJ)": [1.1, 2.3, 2.2], "spread": [2.9, 1.7, 1.7]}, "other_reactions": [{"equation": "O–H* + Ru(EtCp)(NC₄H₄) → O–Ru(EtCp)* + pyrrole", "r²SCAN+rVV10": {"top_eV": -0.15}, "notes_on_the_results": {"doubts": ["A path with a saddle 0.32 eV lower was passed over, for its poorer product or its other stages."]}}, {"equation": "Ru(EtCp)(NC₄H₄) → Ru(NC₄H₄)* + EtCp*", "doubts": ["Some of these results are doubtful; see the notes after them."], "r²SCAN+rVV10": {"top_eV": 1.22, "reaction_energy_eV": 0.3}, "notes_on_the_results": {"doubts": ["At 250 °C its product mostly falls back.", "One of its bonds parts where no saddle was located, so its saddle is that of another stage.", "Its reaction energy is that of a lower form of the product, to which no way was calculated."]}}], "notes_on_the_results": {"doubts": ["The face has rearranged under the bound molecule, in that 1 of its Co–O bonds parted. The binding includes that, and no barrier to it was searched for."]}}, "SiO₂": {"cell": "1.45 nm², 101 atoms before the gas, 1×1 k-points and 540 eV", "whole_molecule": {"held_by": "2 hydrogen bonds between its N and the face's H", "bader_charge_of_the_bound_molecule_e": 0.1, "binding_energy_eV": {"r²SCAN+rVV10": -1.49, "rev-vdW-DF2": -1.44, "optB88-vdW": -1.76, "HSE06-D3(BJ)": -1.63, "ωB97M-V": -1.49, "spread": "0.32 eV (21%)"}, "vibrations": "calculated", "desorption": {"log10_prefactor_per_second_at_250_C": 18.8, "log10_rate_constant_per_second": {"r²SCAN+rVV10": [2.0, 5.2, 7.4], "rev-vdW-DF2": [2.6, 5.7, 7.8], "optB88-vdW": [-1.1, 2.7, 5.3], "HSE06-D3(BJ)": [0.4, 3.9, 6.3], "ωB97M-V": [2.0, 5.3, 7.4], "spread": [3.7, 3.0, 2.5]}}}, "fastest_reaction_by_r²SCAN+rVV10_at_250_C": {"equation": "O–H* + Ru(EtCp)(NC₄H₄) → O–Ru(EtCp)* + pyrrole", "doubts": ["Its rate, and any one energy for its whole equation, let the by-product leave as the product takes its settled form, which has more bonds to the face. No barrier to that was searched for, so the rate is an upper limit."], "sort": "exchange of its NC₄H₄ with the face's O–H", "lengths_at_its_top_Å": {"O–H, parting": 1.65, "H–N, forming": 1.05, "Ru–O, forming": 2.64}, "barrier_eV": {"r²SCAN+rVV10": 1.04, "rev-vdW-DF2": 1.03, "optB88-vdW": 0.98, "HSE06-D3(BJ)": 1.23, "ωB97M-V": 1.16, "spread": "0.25 eV (24%)"}, "top_eV": {"r²SCAN+rVV10": -0.46, "rev-vdW-DF2": -0.41, "optB88-vdW": -0.78, "HSE06-D3(BJ)": -0.4, "ωB97M-V": -0.33, "spread": "0.45 eV (98%)"}, "vibrations": "calculated", "log10_prefactor_per_second_at_250_C": 12.6, "notes_on_the_results": {"doubts": ["A path with a saddle 0.73 eV lower was passed over, for its poorer product or its other stages."]}}, "log10_rate_of_the_fastest_reaction_per_site_per_second": {"r²SCAN+rVV10": [-3.6, -0.5, 0.1], "rev-vdW-DF2": [-3.3, -0.7, -0.1], "optB88-vdW": [-3.1, 1.0, 2.6], "HSE06-D3(BJ)": [-4.6, -0.4, 0.3], "ωB97M-V": [-3.5, -0.5, -0.2], "spread": [1.7, 2.8]}, "other_reactions": [{"equation": "O–H* + Ru(EtCp)(NC₄H₄) → O–Ru(NC₄H₄)* + EtCpH", "doubts": ["Its rate, and any one energy for its whole equation, let the by-product leave as the product takes its settled form, which has more bonds to the face. No barrier to that was searched for, so the rate is an upper limit.", "Some of these results are doubtful; see the notes after them."], "r²SCAN+rVV10": {"top_eV": 0.42}, "notes_on_the_results": {"doubts": ["Another proposed path, which might be lower, came to nothing in DFT."]}}]}}, "co_reactant_on_the_clean_surface": {"oxidised Co": {"cell": "1.40 nm², 120 atoms before the gas, 1×1 k-points and 540 eV", "whole_molecule": {"held_by": "no bond or hydrogen bond, going by distances", "shortest_distances_Å": {"its H to the face's Co": 2.86}, "bader_charge_of_the_bound_molecule_e": -0.01, "binding_energy_eV": {"r²SCAN+rVV10": -0.11, "rev-vdW-DF2": -0.05, "optB88-vdW": -0.08, "HSE06-D3(BJ)": -0.12, "spread": "0.07 eV (64%)"}, "vibrations": "calculated", "desorption": {"log10_rate_constant_per_second": {"r²SCAN+rVV10": [12.8, 12.9, 12.9], "rev-vdW-DF2": ["at once", "at once", "at once"], "optB88-vdW": ["at once", "at once", 13.1], "HSE06-D3(BJ)": [12.7, 12.8, 12.8]}}}, "fastest_reaction_by_r²SCAN+rVV10_at_250_C": {"equation": "OH* + H₂ → H* + H₂O (one of its paths)", "doubts": ["Some of these results are doubtful; see the notes after them."], "sort": "condensation of its H–H with the face's O–H group", "lengths_at_its_top_Å": {"H–H, parting": 0.81, "H–O, forming": 1.74, "Co–H, forming": 1.81}, "barrier_eV": {"r²SCAN+rVV10": 0.41, "rev-vdW-DF2": 0.33, "optB88-vdW": 0.36, "HSE06-D3(BJ)": 0.44, "spread": "0.11 eV (27%)"}, "top_eV": {"r²SCAN+rVV10": 0.3, "rev-vdW-DF2": 0.28, "optB88-vdW": 0.28, "HSE06-D3(BJ)": 0.32, "spread": "0.04 eV (13%)"}, "reaction_energy_with_the_by_product_in_the_gas_eV": {"r²SCAN+rVV10": 0.99, "rev-vdW-DF2": 0.51, "optB88-vdW": 0.64, "HSE06-D3(BJ)": 0.97, "spread": "0.48 eV (48%)"}, "desorption_barrier_of_the_by_product_eV": {"r²SCAN+rVV10": 1.15, "rev-vdW-DF2": 0.73, "optB88-vdW": 0.81, "HSE06-D3(BJ)": 1.19, "spread": "0.46 eV (40%)"}, "vibrations": "calculated and estimated", "notes_on_the_results": {"doubts": ["Its top has no imaginary vibration among the atoms that were moved, so it's very flat, or needs more of the face to move."]}}, "log10_rate_of_the_fastest_reaction_per_site_per_second": {"r²SCAN+rVV10": [-5.0, -2.7, -1.1], "rev-vdW-DF2": [-0.1, 0.9], "optB88-vdW": [-0.9, 0.5, 1.3], "HSE06-D3(BJ)": [-4.8, -2.5, -1.0]}, "other_reactions": [{"equation": "H₂ → H* + H*", "r²SCAN+rVV10": {"top_eV": 0.29, "reaction_energy_eV": -0.16}, "notes_on_the_results": {"doubts": ["At 250 °C its product mostly falls back."]}}, {"equation": "OH* + H₂ → H* + H₂O (one of its paths)", "doubts": ["Some of these results are doubtful; see the notes after them."], "r²SCAN+rVV10": {"top_eV": 0.2, "reaction_energy_with_the_by_product_in_the_gas_eV": 1.33, "the_same_with_the_product_settled_to_a_lower_form_which_the_rates_do_not_use_eV": 0.99}, "notes_on_the_results": {"doubts": ["Its rate has the by-product leave before the product takes its settled form. If the two go together, the reaction may last more readily than its rate says, by up to 3.2 decades in r²SCAN+rVV10 at 250 °C."]}}]}}, "co_reactant_on_what_the_precursor_leaves_at_250_C": {"oxidised Co": {"the_fragment": "It's the product of Ru(EtCp)(NC₄H₄) → C₁₁H₁₂NRu* + H*, by C–H scission, and then H₂O leaves to the gas, taking the face's OH with it. The fragment is taken as given. By r²SCAN+rVV10 at 250 °C and 10 Pa it forms at 10^2.6 s⁻¹ for each site. That first reaction has doubts of its own. An atom that is called the face's may be the fragment's.", "cell": "1.40 nm², 143 atoms before the gas, 1×1 k-points and 540 eV", "whole_molecule": {"held_by": "no bond or hydrogen bond, going by distances", "shortest_distances_Å": {"its H to the face's Co": 1.74}, "its_most_stretched_bond": "H–H, by 8%", "bader_charge_of_the_bound_molecule_e": -0.03, "binding_energy_eV": {"r²SCAN+rVV10": -0.05, "rev-vdW-DF2": -0.04, "optB88-vdW": -0.04, "HSE06-D3(BJ)": 0.07, "spread": "0.12 eV"}, "vibrations": "calculated", "desorption": {"log10_rate_constant_per_second": {"r²SCAN+rVV10": ["at once", "at once", "at once"], "rev-vdW-DF2": ["at once", "at once", "at once"], "optB88-vdW": ["at once", "at once", "at once"], "HSE06-D3(BJ)": ["at once", "at once", "at once"]}}}, "fastest_reaction_by_r²SCAN+rVV10_at_250_C": {"equation": "Ru(EtCp)(C₄H₃N)* + H₂ → RuH(C₄H₃N)* + EtCpH", "doubts": ["Some of these results are doubtful; see the notes after them."], "sort": "transfer of its hydrogen to the fragment's EtCp", "lengths_at_its_top_Å": {"H–H, parting": 0.85, "H–C, forming": 2.64, "Ru–H, forming": 2.87}, "reaction_energy_with_the_by_product_in_the_gas_eV": {"r²SCAN+rVV10": 2.52, "rev-vdW-DF2": 2.34, "optB88-vdW": 2.34, "HSE06-D3(BJ)": 2.52, "spread": "0.18 eV (7%)"}, "the_same_with_the_product_settled_to_a_lower_form_which_the_rates_do_not_use_eV": {"r²SCAN+rVV10": 2.22, "rev-vdW-DF2": 2.01, "optB88-vdW": 2.04, "HSE06-D3(BJ)": 2.51, "spread": "0.50 eV (23%)"}, "desorption_barrier_of_the_by_product_eV": {"r²SCAN+rVV10": 2.8, "rev-vdW-DF2": 2.61, "optB88-vdW": 2.64, "HSE06-D3(BJ)": 2.53, "spread": "0.27 eV (10%)"}, "vibrations": "calculated", "log10_prefactor_per_second_at_250_C": 12.8, "notes_on_the_results": {"doubts": ["Its saddle is very loose, or another motion's.", "A path with a saddle 0.81 eV lower was passed over, for its poorer product or its other stages."]}}}}, "comparison": {"about": "These are calculated steps on ideal slabs, and no forecast of whether or where a film grows, even where the methods agree. A rule that we built on such steps called 22 of 50 published cases of selective deposition rightly (44%), where always saying “no selectivity” gets 25. What follows comes from the same states as the rates above. The precursor's uptake is how often an empty site gains it for at least a second. Where the bound molecule stays that long, every collision is assumed to count, less any that a calculated saddle before that state turns back. Otherwise it's the collisions times the chance of its likeliest reaction that leaves its central atom there. It has a range where a product can fall back or carry that atom off, or where the whole molecule, if it ignored its neighbours, would fill most sites but leaves within a second, as the further step that uses that state up takes a second or no time. Where r²SCAN+rVV10 has a by-product leave within that second, its calculated exit is the further step, and gives no range.", "log10_of_the_precursor's_uptake_on_oxidised Co_over_that_on_SiO₂": {"r²SCAN+rVV10": ["-1.3 to 5.6", 3.2, 2.5], "rev-vdW-DF2": ["-1.1 to 4.8", 3.6, 2.8], "optB88-vdW": [0.0, "-0.1 to 1.5", 1.2], "HSE06-D3(BJ)": ["-1.8 to 5.0", "-1.9 to 2.3", 1.9], "spread": [5.6, 5.5, 1.6]}, "at_250_C": "By r²SCAN+rVV10, on oxidised Co the precursor is taken up by reacting (Ru(EtCp)(NC₄H₄) → C₁₁H₁₂NRu* + H*, by C–H scission, and then H₂O leaves to the gas, taking the face's OH with it), at about 10^3 s⁻¹. On oxidised Co part of that reaction's way has no calculated top, so the rate may be too high. On SiO₂ the precursor is taken up by reacting (O–H* + Ru(EtCp)(NC₄H₄) → O–Ru(EtCp)* + pyrrole), at about 10^0 s⁻¹. On SiO₂ part of that reaction's way has no calculated top, so the rate may be too high. On SiO₂ that reaction may have an easier way than the one that is given, so the rate may be too low. Its calculated uptake is at least tenfold faster on oxidised Co by r²SCAN+rVV10 and rev-vdW-DF2, but left undecided between the two by optB88-vdW and HSE06-D3(BJ). It's over 1 s⁻¹ on both by optB88-vdW and HSE06-D3(BJ)."}, "run_times": {"about": "Measured hours of all the calculations that this pair draws on, most of which other records share. A card is a GPU.", "programs": ["dft", "dft", "PET-MAD-S 1.6.0", "PET-OMat-S 1.0.0", "dft-python", "simple-dftd3 1.7"], "r²SCAN+rVV10": {"core_hours": 2578.44, "card_hours": 1.14}, "rev-vdW-DF2": {"core_hours": 65.07}, "optB88-vdW": {"core_hours": 63.67}, "HSE06-D3(BJ)": {"core_hours": 384.79, "card_hours": 0.18}, "ωB97M-V": {"core_hours": 298.14, "card_hours": 0.01}, "searches, and other runs": {"core_hours": 525.29, "card_hours": 0.44}}}